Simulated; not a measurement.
{"formula": "RbPuVF6", "space_group": "Imma", "property": "electric field gradients and quadrupole couplings", "method": {"name": "r²SCAN+U (U = 1 eV on Pu and 1 eV on V)", "program": "dft", "known_error": "In our tests on 74 crystals, none a known magnet or with a U, 83 quadrupole couplings lay typically 10% from the measured ones, but small ones can be far off, and in four salts with nearly degenerate d orbitals Fe's Mössbauer splittings were mostly 1.6 to 3 times too large."}, "notes": ["The gradients are for atoms at rest. Vzz is the tensor's principal value of largest size. A coupling is the size of eQVzz/h, for the isotope's tabulated quadrupole moment Q (Stone, IAEA, INDC(NDS)-0833, 2021). A site's number counts its element's sites in the structure's order.", "Spin–orbit coupling is left out, which can move the gradients at and beside Pu. In our tests it moved some heavy elements' by next to nothing, and Bi's in Bi₂Se₃ by over half.", "The gradients are those of the magnetic state, whose order, uneven filling of the orbitals or slight distortion can give a site a gradient or an asymmetry that the structure's symmetry forbids. Where it makes a site's atoms differ, the largest is given. An NQR line leaves out the hyperfine field of that order, which would split it.", "The remaining notes are on the crystal's structure and ground state.", "In our tests on five chlorides and bromides, the gap in r²SCAN with a U was up to 1.5 eV too narrow. We have tested no fluoride, whose gap may be several eV too narrow.", "r²SCAN+U can choose the wrong magnetic order, or give one to a crystal that really has none."], "caution": "Some of these results are doubtful; see the notes after them.", "values": {"sites": {"Rb": {"Vzz_1e21_V_per_m2": -4.57, "asymmetry": 0.23, "isotope": "87Rb", "quadrupole_coupling_size_MHz": 14.8, "highest_NQR_line_MHz": 7.44}, "Pu": {"Vzz_1e21_V_per_m2": null}, "V": {"Vzz_1e21_V_per_m2": 3.77, "asymmetry": 0.01, "Vzz_axis": "at 82° to its shortest bond (to F)", "isotope": "51V", "quadrupole_coupling_size_MHz": 4.74, "highest_NQR_line_MHz": 1.01}, "F1": {"Vzz_1e21_V_per_m2": -1.96, "asymmetry": 0.94}, "F2": {"Vzz_1e21_V_per_m2": 2.26, "asymmetry": 0.84}, "F3": {"Vzz_1e21_V_per_m2": 4.03, "asymmetry": 0.34}}}, "structure": {"cell": {"a": 7.289, "b": 7.884, "c": 10.474}, "sites": [["Rb", "4e", 0, 0.25, 0.5818], ["Pu", "4a", 0, 0, 0], ["V", "4c", 0.25, 0.25, 0.25], ["F", "4e", 0, 0.25, 0.1536], ["F", "4e", 0, 0.25, 0.8832], ["F", "16j", 0.2264, 0.059, 0.3841]], "relaxed_in": "r²SCAN+U (U = 1 eV on Pu and 1 eV on V)", "starting_structure": "a calculated one from the Alexandria database"}, "ground_state": {"method": "r²SCAN+U", "program": "dft", "energy_above_hull_meV_per_atom": 90, "magnetic_order": "antiferromagnetic", "kind_of_order_is_decided_in_this_method": false}, "notes_on_the_results": {"notes": ["In 10²¹ V/m², Vzz comes out as +25.3 (asymmetry 0.85) at Pu. That isn't given as a value, since the f shell may be partly filled, and this calculation can't be relied on for which of its orbitals are filled.", "Among the atoms of V, Vzz lies along 2 different directions.", "By Löwdin's projections, V's d orbitals hold 3.49 electrons, and dxy + dx²−y² − (dxz + dyz)/2 − dz² is −0.09, with z along the axis of Vzz. These counts move charge from anions to cations, so they compare only between sites with like neighbours, and to about 0.03 electron. A positive imbalance makes Vzz more positive, but uneven p orbitals, which aren't counted, often outweigh it.", "Where the asymmetry is near 1, Vzz's sign and axis say little.", "The remaining notes are on the crystal's structure and ground state.", "The ground state's moments on plutonium are the spins alone, without the orbital moments that spin–orbit coupling brings. The real moments on plutonium, and their order, may be quite different, or they may vanish.", "The magnetic order is undecided, since the lowest states are too close to rank with confidence.", "The gap depends on the order: in r²SCAN+U and on the same k-points, another state, with a net moment of 5.0 μB per formula unit, has a gap that is 0.07 eV narrower.", "The electrons with a U may settle in several states, and this is the lowest that a search found in this cell.", "The ground state's band edges weren't searched for again with spin–orbit coupling, so its gap with that may be too wide."]}, "run_times": {"this_property": ["r²SCAN+U single point with electric field gradients (36 atoms, 72 k-points, spin-polarised): 46 s on 16 vCPUs (AMD EPYC).", "r²SCAN+U single point (36 atoms, 72 k-points, spin-polarised): 69 s on 16 vCPUs (AMD EPYC).", "Together these used 31 vCPU-minutes."]}}